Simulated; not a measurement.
{"formula": "Sc5RhGa4", "space_group": "P4/mmm", "property": "optical response and colour of a metal", "method": {"name": "r²SCAN", "program": "dft", "known_error": "In our tests on 21 metals, its reflectance near 633 nm missed the measured one by 4 percentage points in the median, but by 19 to 28 in copper, TiN and AuAl₂, and in an earlier test by 38 in VN."}, "notes": ["The spectrum is that of independent particles, without local fields or spin–orbit coupling. The free electrons' damping isn't calculated, but taken as 0.1 eV. The transitions between bands are smeared by 0.1 eV, and their lifetimes, which would smooth peaks and dips, are left out.", "A reflectance is a flat surface's at normal incidence, and the colour is that of its mirror reflection in daylight. They and ε are means over polarisations. The film is free-standing and has that mean ε, and the sunlight is AM1.5G. The sphere is far smaller than the wavelength, and a value for a range is a mean over photon energy.", "The lowest plasmon is taken as the first energy at which ε₁ rises through zero with an ε₂ under 2, or under 5 if that zero is sharp. The strongest peak of energy loss can lie far higher. Over 8 eV ε₁ often grazes zero, so the plasmon can be many eV wide, and another zero could have counted. Its energy hasn't been tested against measurement."], "values": {"unscreened_plasma_energy_of_free_electrons_eV": 3.35, "least_unscreened_plasma_energy_over_polarisations_eV": 2.67, "polarisation_of_plasmon_and_onset": "across c", "lowest_plasmon_eV": 14.19, "interband_onset_eV": null, "reflectance_percent": {"450 nm": 52, "550 nm": 56, "633 nm": 58, "650 nm": 59}, "permittivity_at_633_nm": {"ε1": -1.9, "ε2": 24}, "interband_ε2": {"0.5 eV": 22, "0.75 eV": 23, "1 eV": 30, "1.25 eV": 44, "1.5 eV": 36, "2 eV": 23, "3 eV": 15, "5 eV": 9.4}, "plasmonic_quality_−ε1/ε2_at_633_nm": 0.08, "colour_CIELAB": {"L*": 80, "a*": 0, "b*": 4, "C*": 4}, "sunlight_absorbed_by_an_opaque_piece_percent": 42, "daylight_through_a_10_nm_film_percent": 21, "width_of_hyperbolic_range_eV": 0.0, "absorption_of_a_small_sphere_in_water_um2_per_um3": {"400 to 700 nm": 15, "700 to 1350 nm": 3.5}, "mean_interband_ε2_from_800_to_2500_nm": 32}, "structure": {"cell": {"a": 3.314, "c": 16.615}, "sites": [["Sc", "1a", 0, 0, 0], ["Sc", "2g", 0, 0, 0.2047], ["Sc", "2g", 0, 0, 0.4075], ["Rh", "1d", 0.5, 0.5, 0.5], ["Ga", "2h", 0.5, 0.5, 0.1026], ["Ga", "2h", 0.5, 0.5, 0.3071]], "relaxed_in": "r²SCAN", "starting_structure": "a calculated one from the Alexandria database"}, "ground_state": {"method": "r²SCAN", "program": "dft", "energy_above_hull_meV_per_atom": 36, "magnetic_order": "none"}, "notes_on_the_results": {"notes": ["The free electrons' plasma energy is 3.35 eV (3.6 across c and 2.7 along c). The plasmon is given for light polarised across c, where the crystal conducts best. That polarisation's ε₁ first rises through zero at 0.58 eV, but with an ε₂ of 27 that is too damped to count as a plasmon. The lowest zero that is sharp, or has little loss, is the plasmon at 14.19 eV.", "Up to 8 eV, the mean ε₂ of the transitions between bands has a local peak of 44 at 1.3 eV. For light polarised across c, the ε₂ of the transitions between bands is already over 1 at 0.3 eV, the lowest energy that is looked at, so no onset is given. A clear window, in which it stays under 1 just above the plasmon, is looked for only where the plasmon lies under 5 eV.", "The absorption of a small sphere of it in water has no strong, clear peak between 0.5 and 5 eV, but rises to 56 μm² per μm³ by 5 eV. The sphere's plasmon needs ε₁ near −3.5 and a small ε₂.", "From 1.42 eV to 1.66 eV, ε₁ is negative for one polarisation and positive for another, and that is the widest of several such stretches. But to count as hyperbolic it has to be larger in size than ε₂ in both, and no such range is 0.05 eV wide. Within that stretch it comes nearest at 1.54 eV, where ε is 2.2 + 35i across c and −2.3 + 36i along c."]}, "run_times": {"this_property": ["r²SCAN single point with independent-particle optics (10 atoms, 324 k-points, 162-point k-mesh for the optics, 150 bands, k·p interpolation between the k-points): 84 s on 4 vCPUs (AMD EPYC)."]}}